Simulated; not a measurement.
{"formula": "Ba2Ca2Cu3HgO8", "space_group": "P4/mmm", "property": "band gap and magnetic moments under pressure", "method": {"name": "r²SCAN, from cells of slightly less and more volume with the shape and atoms relaxed, at 0 K", "program": "dft", "known_error": "In our tests of r²SCAN on nine mostly stiff crystals without moments, the gap's dE/d ln V was on average 1.0 eV from the measured one and its dE/dP 7 meV per GPa, though a soft crystal's error per GPa can be many times that, and those tests say nothing of a magnet's slopes."}, "notes": ["The slopes leave out spin–orbit coupling, which can change them.", "The remaining notes are on the crystal's structure and ground state.", "r²SCAN binds monovalent Cu in oxides too weakly against divalent Cu and the metal, by about 0.1 eV for each Cu atom in our test against measurement. So it makes Cu₂O unstable against CuO and Cu, though the real one is stable.", "r²SCAN can choose the wrong magnetic order, or give one to a crystal that really has none."], "caution": "Some of these results are doubtful; see the notes after them.", "structure": {"cell": {"a": 3.855, "c": 15.995}, "sites": [["Ba", "2g", 0, 0, 0.3158], ["Ca", "2g", 0, 0, 0.0988], ["Cu", "1c", 0.5, 0.5, 0], ["Cu", "2h", 0.5, 0.5, 0.1925], ["Hg", "1d", 0.5, 0.5, 0.5], ["O", "2f", 0, 0.5, 0], ["O", "2h", 0.5, 0.5, 0.3765], ["O", "4i", 0, 0.5, 0.1959]], "relaxed_in": "r²SCAN", "starting_structure": "a calculated one from the Materials Project"}, "values": {"gap_slope_with_pressure_meV_per_GPa": 1.9, "gap_slope_with_log_volume_eV": -0.18, "least_direct_gap_slope_with_log_volume_eV": -1.17, "log_moment_slope_with_log_volume": 0.19, "hydrostatic_bulk_modulus_GPa": 91.6}, "measured": ["Measured on HgBa2Ca2Cu3O8 (Hg-1223, P4/mmm): bulk modulus 92.6 GPa (optimally doped)."], "ground_state": {"method": "r²SCAN", "program": "dft", "energy_above_hull_meV_per_atom": 2, "band_gap_eV": 0.15, "band_gap_with_spin_orbit_eV": 0.15, "magnetic_order": "antiferromagnetic"}, "notes_on_the_results": {"notes": ["With 1% less and more volume (steps of 0.01 in ln V), and the shape and atoms relaxed, in the same magnetic order, the pressure changes by +0.93 and −0.90 GPa, which is a bulk modulus of 91.6 GPa. Each 1% of volume changes a by 0.23% and c by 0.54%.", "The r²SCAN gap changes by +1 meV when squeezed and by −2 meV when stretched, so dE/d ln V is −0.18 eV and dE/dP is 1.9 meV per GPa.", "The least direct gap changes by +11 meV when squeezed and by −12 meV when stretched, so its dE/d ln V is −1.17 eV and its dE/dP is 12.8 meV per GPa.", "The integral of the spin density's size, which is 0.12 μB per atom, changes by −0.20% when squeezed and by +0.19% when stretched, so d ln m/d ln V is 0.19.", "A slope of under 1 eV in the volume is within the method's error, so even its sign is unsure.", "The remaining notes are on the crystal's structure and ground state.", "Without a U, the gap in r²SCAN of a compound with moments on an open d shell can be several times too narrow."]}, "run_times": {"this_property": ["r²SCAN relaxation in a fixed cell, 5 runs (32 atoms, 100 k-points, spin-polarised): from 27 s (1 step) to 66 s (5 steps) on 16 vCPUs (AMD EPYC), summing to 3.4 min.", "r²SCAN single point with band energies, 3 runs (32 atoms, 100 k-points, bands at 42 k-points, spin-polarised): 43 to 54 s each on 16 vCPUs (AMD EPYC), summing to 2.4 min.", "Together these used 93 vCPU-minutes."]}}